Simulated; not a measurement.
{"formula": "Nb3W4Mo4", "space_group": "C2/m", "property": "orbital make-up of the electronic states", "method": {"name": "r²SCAN, with Löwdin's projections of the states", "program": "our DFT code", "known_error": "In our tests on 61 crystals, our DFT code and VASP agreed within 0.05 eV on a centre and 1 point on a share nine times in ten, but another choice of orbitals often changes a share by 10 to 60% of itself, and typically moves a centre by 0.1 eV, or by 0.3 for an early metal's d and 0.7 for a metal's p."}, "notes": ["Our DFT code projects the states on free atoms' orbitals, made orthogonal by Löwdin's method, and our own script averages over energy, so counts and shares are approximate.", "A shell's centre is the mean energy of the middle 80% of its filled states, over all its element's atoms, and its marks are the means around their 10% and 90% points. Its count includes its share of the bonds, so a formally empty shell has one too.", "Energies are from the Fermi level, and states are counted down to −17 eV. A shell may have gaps between its marks, so its centre is a mean and needn't be a level. Weight in a distant band can pull a mark far out, and the centre too.", "Densities of states are of both spins, and are converged to about 5%, except beside narrow peaks and in dips. Those at the Fermi level are averaged over about 0.1 eV, so beside a steep edge they take in its tail.", "The rest of the states lies in shells that aren't named, such as most elements' outer s, or in no orbital, as between the atoms. Most metals' empty p shells aren't projected on, so their neighbours' counts and shares take in part of that weight.", "These states are calculated without spin–orbit coupling, which would split W 5d."], "structure": {"cell": {"a": 28.767, "b": 4.507, "c": 2.768, "beta": 93.77}, "sites": [["Nb", "2a", 0, 0, 0], ["Nb", "4i", 0.3628, 0, 0.905], ["W", "4i", 0.0912, 0, 0.7182], ["W", "4i", 0.272, 0, 0.1868], ["Mo", "4i", 0.1828, 0, 0.4535], ["Mo", "4i", 0.4542, 0, 0.6329]], "relaxed_in": "r²SCAN", "starting_structure": "a calculated one from the Alexandria database"}, "values": {"filled_shells": {"Nb 4d": {"electrons_per_atom": 4.2, "centre_eV": -2.36, "lower_mark_eV": -4.4, "upper_mark_eV": -0.7}, "W 5d": {"electrons_per_atom": 4.9, "centre_eV": -2.66, "lower_mark_eV": -4.5, "upper_mark_eV": -0.9}, "Mo 4d": {"electrons_per_atom": 5.2, "centre_eV": -2.58, "lower_mark_eV": -4.5, "upper_mark_eV": -0.9}}, "states_at_the_fermi_level_per_eV_per_atom": 0.44, "mean_states_per_eV_per_atom_in_ranges_from_the_fermi_level": {"−1.5 to 0 eV": 0.95, "−0.3 to 0 eV": 0.46, "0 to 0.3 eV": 0.43, "0 to 1.5 eV": 0.61}, "shares_at_the_fermi_level_percent": {"Mo 4d": 29, "W 5d": 27, "Nb 4d": 25, "the rest": 19}, "states_at_the_fermi_level_per_eV_per_atom_of_its_element": {"Nb 4d": 0.4, "W 5d": 0.33, "Mo 4d": 0.36}}, "ground_state": {"method": "r²SCAN", "program": "our DFT code", "energy_above_hull_meV_per_atom": 34, "magnetic_order": "none"}, "notes_on_the_results": {"notes": ["Within 1.5 eV of the Fermi level the density of states, per eV and atom and averaged over about 0.1 eV, is highest (1.52) at −1.35 eV. Within 1.5 eV of the Fermi level it is lowest (0.42) at +0.20 eV."]}, "run_times": {"this_property": ["Our DFT code, r²SCAN single point with density of states (11 atoms, 832 k-points, 5,400-point k-mesh for the density of states): 2.5 min on 16 vCPUs (AMD EPYC)."]}}